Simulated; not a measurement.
{"formula": "C13H15Cl2NO3Ru", "space_group": "P-1", "property": "Bader charges", "method": {"name": "r²SCAN+rVV10, with Bader's analysis of the density", "program": "our DFT code", "known_error": "In our tests on over 100 crystals, our DFT code's and VASP's mean charges of an element differed by 0.01 e in the median, and by about 0.3 e at most, in perchlorates, where our DFT code's match a calculation with all the electrons."}, "notes": ["Sites are numbered by element in the order of the structure's list, and are given only where an element's atoms differ by 0.05 e or more.", "A Bader charge is not an oxidation state: in a salt it's usually smaller, and in an alloy it also counts how the atoms share the space.", "Our own script averages the atoms' charges, and gives any maximum of the density on a bond between two like atoms of a non-metal or metalloid to those atoms.", "The remaining notes are on the crystal's structure and ground state.", "In a crystal of molecules, the gap in r²SCAN+rVV10 was typically 35 to 45% narrower than by G₀W₀ in our tests."], "structure": {"cell": {"a": 7.943, "b": 8.362, "c": 11.314, "alpha": 84.5, "beta": 80.72, "gamma": 76.08}, "sites": [["N", "2i", 0.2216, 0.0315, 0.1288], ["H", "2i", -0.0226, 0.2078, 0.2876], ["H", "2i", 0.0336, 0.3374, 0.4605], ["H", "2i", 0.0958, 0.1043, 0.7196], ["H", "2i", 0.1197, 0.4958, 0.0444], ["H", "2i", 0.1223, 0.2596, 0.8881], ["H", "2i", 0.1, 0.0867, 0.1063], ["H", "2i", 0.1746, 0.8093, 0.3845], ["H", "2i", 0.2661, 0.6393, 0.8153], ["H", "2i", 0.2526, 0.4783, 0.647], ["H", "2i", 0.3136, 0.0545, 0.059], ["H", "2i", 0.3432, 0.4495, 0.8267], ["H", "2i", 0.381, 0.4117, 0.1471], ["H", "2i", 0.4074, 0.572, 0.3185], ["H", "2i", 0.4177, 0.8766, 0.6203], ["H", "2i", 0.4726, 1.0029, 0.7972], ["Ru", "2i", 0.2327, 0.7707, 0.1254], ["C", "2i", 0.0023, 0.7841, 0.2577], ["C", "2i", 0.0127, 0.3045, 0.8384], ["C", "2i", 0.1233, 0.5564, 0.1241], ["C", "2i", 0.1095, 0.1867, 0.3092], ["C", "2i", 0.141, 0.2588, 0.4066], ["C", "2i", 0.1538, 0.7353, 0.317], ["C", "2i", 0.2498, 0.0953, 0.235], ["C", "2i", 0.2724, 0.5087, 0.1822], ["C", "2i", 0.2875, 0.5987, 0.2792], ["C", "2i", 0.312, 0.2371, 0.4312], ["C", "2i", 0.354, 0.3202, 0.5289], ["C", "2i", 0.4203, 0.0692, 0.2611], ["C", "2i", 0.4505, 0.1394, 0.3589], ["O", "2i", 0.2183, 0.4321, 0.5787], ["O", "2i", 0.2909, 0.5387, 0.7724], ["O", "2i", 0.4989, 0.2897, 0.5599], ["Cl", "2i", 0.1915, 0.8568, 0.9176], ["Cl", "2i", 0.4564, 0.2487, 0.9434]], "relaxed_in": "r²SCAN+rVV10", "starting_structure": "a measured one from the Crystallography Open Database"}, "values": {"mean_charges_e": {"N": -1.17, "H": 0.25, "Ru": 1.01, "C": 0.1, "O": -1.24, "Cl": -0.64}, "charges_of_unlike_sites_e": {"H1": 0.06, "H2": 0.1, "H3": 0.09, "H4": 0.08, "H5": 0.1, "H6": 0.45, "H7": 0.12, "H8": 0.61, "H9": 0.66, "H10": 0.45, "H11": 0.6, "H12": 0.13, "H13": 0.17, "H14": 0.08, "H15": 0.1, "C1": -0.09, "C2": -0.08, "C3": -0.09, "C4": -0.03, "C5": -0.03, "C6": -0.09, "C7": 0.31, "C8": -0.09, "C9": -0.09, "C10": -0.02, "C11": 1.66, "C12": 0.01, "C13": -0.01}, "mean_basin_volumes_Å3": {"N": 11.6, "H": 5.0, "Ru": 14.2, "C": 10.0, "O": 18.8, "Cl": 29.7}}, "ground_state": {"method": "r²SCAN+rVV10", "program": "our DFT code", "energy_above_hull_meV_per_atom": 167, "magnetic_order": "none"}, "notes_on_the_results": {"notes": ["The basins leave out 3% of the cell, where the density is under 0.001 electrons per bohr³.", "The remaining notes are on the crystal's structure and ground state.", "Its volume ends 7% smaller than in the measured structure from which it began. The calculation leaves out thermal and zero-point expansion."]}, "run_times": {"this_property": ["Our DFT code, r²SCAN+rVV10 single point with Bader charges (70 atoms, 60 k-points): 37 s on 16 vCPUs (AMD EPYC)."]}}